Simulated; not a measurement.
{"formula": "ZrReSi", "space_group": "P-62m", "property": "relaxed structure and formation energy", "method": {"name": "r²SCAN", "program": "our DFT code", "known_error": "On alloys and other crystals with few anions or none in our tests, it missed measured formation enthalpies by 0.05 eV per atom and volumes by 1.5% on average. Its competing phases and elements may have used one too. Put on one zero, their energies agreed within 0.13 meV per atom in nine of ten, but about one magnetic run in fifty ended in another state."}, "notes": ["A learned potential took the relaxation's first steps, and DFT finished it. No distortion of lower symmetry was looked for, except any that an order of spins or orbitals brings, so the crystal may be unstable against one.", "The values with spin–orbit coupling rest on a further run, with no atom moved. All the others leave it out. In our tests on six compounds, our DFT code and VASP differed by 0.01 eV per atom on average in the coupling's effect on the formation energy.", "The hull is built from a list of measured and predicted phases of these elements, in the same method. Most of those were relaxed by a learned potential and then loosely by DFT, which in a few left the potential's cell as it was.", "In our tests the cohesive energies of 22 transition metals missed by 0.4 eV per atom on average, and a compound carries its elements' errors in proportion.", "The states at the Fermi level are averaged over about 0.1 eV.", "A label such as Si1 counts that element's sites, in the structure's order.", "The formation energy is relative to ω-Zr (lower in r²SCAN than its usual form), hcp Re and diamond Si."], "values": {"formation_energy_eV_per_atom": -0.834, "energy_above_hull_meV_per_atom": 0, "cohesive_energy_eV_per_atom": 6.8, "band_gap_eV": 0.0, "states_at_fermi_level_per_eV_per_atom": 0.24, "unenhanced_sommerfeld_coefficient_mJ_per_K2_per_mol_of_atoms": 0.57, "density_g_per_cm3": 10.56, "volume_Å3_per_atom": 16.01, "magnetic_order": "none", "formation_energy_with_spin_orbit_eV_per_atom": -0.812, "band_gap_with_spin_orbit_eV": 0.0, "states_at_fermi_level_with_spin_orbit_per_eV_per_atom": 0.27, "dimensions_of_bonding": 3, "is_polar": false, "nearest_neighbours_Å": {"Re–Si": 2.46, "Zr–Si": 2.73}, "neighbours": {"Zr": "5 Si (4 at 2.73 and 1 at 2.81 Å), 6 Re (2 at 2.94 and 4 at 3.00 Å) and 2 Zr at 3.42 Å", "Re": "4 Si (2 at 2.46 and 2 at 2.64 Å), 6 Zr (2 at 2.94 and 4 at 3.00 Å) and 2 Re at 3.07 Å", "Si1": "6 Re at 2.46 Å and 3 Zr at 2.81 Å", "Si2": "3 Re at 2.64 Å and 6 Zr at 2.73 Å"}, "shortest_distances_of_other_pairs_Å": {"Si–Si": 3.42}, "lowest_mixture_of_other_formulas": [{"formula": "ZrSi", "space_group": "Cmcm", "share_of_atoms": 0.474, "formation_energy_eV_per_atom": -0.98, "structure_is_from": "the Materials Project"}, {"formula": "Zr5Re24", "space_group": "I-43m", "share_of_atoms": 0.325, "formation_energy_eV_per_atom": -0.256, "structure_is_from": "the Materials Project"}, {"formula": "Zr5Re8Si12", "space_group": "Fmm2", "share_of_atoms": 0.2, "formation_energy_eV_per_atom": -0.636, "structure_is_by_analogy": true}], "energy_above_that_mixture_meV_per_atom": -158}, "structure": {"cell": {"a": 6.972, "c": 3.423}, "sites": [["Zr", "3f", 0.4035, 0, 0], ["Re", "3g", 0.7461, 0, 0.5], ["Si", "1a", 0, 0, 0], ["Si", "2d", "1/3", "2/3", 0.5]], "relaxed_in": "r²SCAN", "before_relaxation": {"source": "a calculated one from the Materials Project", "space_group": "P-62m", "cell": {"a": 6.975, "c": 3.425}, "sites": [["Zr", "3f", 0.4041, 0, 0], ["Re", "3g", 0.7456, 0, 0.5], ["Si", "1a", 0, 0, 0], ["Si", "2d", "1/3", "2/3", 0.5]]}}, "notes_on_the_results": {"notes": ["Learned potentials relaxed some other structures of this formula and put them higher, and DFT didn't calculate them. The nearest is in space group Pnma, and is estimated to lie about 110 meV per atom higher.", "The relaxed crystal is itself among the listed phases, one from the Materials Project, and the Materials Project or the COD lists a sample in its space group.", "No lower state came from starting with parallel spins."]}, "run_times": {"relaxation_and_ground_state": ["Our DFT code, r²SCAN single point, 5 runs (9 atoms): from 9 s (250 k-points, light settings) to 16 s (735 k-points) on 4 vCPUs (AMD EPYC), summing to 68 s.", "Our DFT code, r²SCAN relaxation (9 atoms, 297 k-points, 5 steps): 20 s on 4 vCPUs (AMD EPYC).", "Our DFT code, r²SCAN single point with band energies (9 atoms, 432 k-points, bands at 158 k-points): 9 s on 16 vCPUs (AMD EPYC).", "Our DFT code, r²SCAN single point with density of states (9 atoms, 225 k-points, 1,800-point k-mesh for the density of states): 23 s on 4 vCPUs (AMD EPYC).", "Our DFT code, r²SCAN+SOC single point with density of states (9 atoms, 225 k-points, 1,800-point k-mesh for the density of states): 24 s on 16 vCPUs (AMD EPYC).", "Together these used 16 vCPU-minutes."]}}